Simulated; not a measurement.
{"formula": "Na2V3F8", "space_group": "C2/m", "property": "magnetic ground state among collinear orders", "method": {"name": "r²SCAN+U (U = 1 eV on V)", "program": "dft", "known_error": "On oxides and halides with a U in our tests, it told rightly whether a magnet has a net moment or is an antiferromagnet in 158 of 184, missed measured ordered moments by 0.3 μB on average, and gave an order to 10 of 11 that really have none. Its competing phases and elements may have used any of our builds. Put on one zero, their energies agreed within 0.13 meV per atom in nine of ten, but about one magnetic run in fifty ended in another state."}, "notes": ["The moments are spins alone, and a site's is that within a sphere whose radius is about 0.4 of its atom's shortest bond.", "A label such as V1 counts that element's sites, in the structure's order.", "In our tests on five chlorides and bromides, the gap in r²SCAN with a U was up to 1.5 eV too narrow. We have tested no fluoride, whose gap may be several eV too narrow."], "caution": "Some of these results are doubtful; see the notes after them.", "structure": {"cell": {"a": 11.192, "b": 6.308, "c": 5.275, "beta": 109.32}, "sites": [["Na", "4i", 0.2777, 0, 0.8508], ["V", "2a", 0, 0, 0], ["V", "4h", 0, 0.2587, 0.5], ["F", "4i", 0.1026, 0, 0.4162], ["F", "4i", 0.3936, 0, 0.577], ["F", "8j", 0.1131, 0.2247, 0.8999]], "relaxed_in": "r²SCAN+U (U = 1 eV on V)", "starting_structure": "a calculated one from the Alexandria database"}, "values": {"magnetic_order": "antiferromagnetic", "kind_of_order_is_decided_in_this_method": true, "net_moment_μB_per_formula_unit": 0.0, "site_moments_μB": {"V1": [2.26, -2.26], "V2": [2.24, -2.24]}, "list_of_orders": [{"order": "the ground state's order (spins opposed in all of the V2–V2 pairs at 3.10 Å, all of the V1–V2 pairs at 3.16 Å and 1/4 at 5.46 Å)", "energy_meV_per_magnetic_atom": -29}, {"order": "spins opposed in none of the V2–V2 pairs at 3.10 Å, all of the V1–V2 pairs at 3.16 Å and all at 5.46 Å", "energy_meV_per_magnetic_atom": -24}, {"order": "spins opposed in none of the V2–V2 pairs at 3.10 Å, all of the V1–V2 pairs at 3.16 Å and half at 5.46 Å", "energy_meV_per_magnetic_atom": -24}, {"order": "parallel spins", "energy_meV_per_magnetic_atom": 0}]}, "ground_state": {"method": "r²SCAN+U", "program": "dft", "energy_above_hull_meV_per_atom": 33}, "notes_on_the_results": {"notes": ["By their coarse meshes of k-points, the list's energies can be several meV off.", "Spins are opposed in all of the V2–V2 pairs at 3.04 Å and in all of the V1–V2 pairs at 3.10 Å. The spins form alternating (110) layers, 1.4 to 2.6 Å apart.", "This is the lowest state found from 15 collinear starts. The list's distances and energies, per V, are from rougher runs with fewer k-points, on the structure relaxed from parallel spins. With the two compared states relaxed and with the full k-points, this state lies 40 meV per V below parallel spins. The list leaves out further states, from −19.3 up."]}}